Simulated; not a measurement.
{"formula": "USb", "space_group": "R-3m", "property": "optical response and colour of a metal", "method": {"name": "r²SCAN+rVV10", "program": "dft", "known_error": "In our tests on 21 metals, its reflectance near 633 nm missed the measured one by 4 percentage points in the median, but by 19 to 28 in copper, TiN and AuAl₂, and in an earlier test by 38 in VN."}, "notes": ["The spectrum is that of independent particles, without local fields or spin–orbit coupling. The free electrons' damping isn't calculated, but taken as 0.1 eV. The transitions between bands are smeared by 0.1 eV, and their lifetimes, which would smooth peaks and dips, are left out.", "A reflectance is a flat surface's at normal incidence, and the colour is that of its mirror reflection in daylight. They and ε are means over polarisations. The film is free-standing and has that mean ε, and the sunlight is AM1.5G. The sphere is far smaller than the wavelength, and a value for a range is a mean over photon energy.", "The lowest plasmon is taken as the first energy at which ε₁ rises through zero with an ε₂ under 2, or under 5 if that zero is sharp. The strongest peak of energy loss can lie far higher. Over 8 eV ε₁ often grazes zero, so the plasmon can be many eV wide, and another zero could have counted. Its energy hasn't been tested against measurement.", "The remaining notes are on the crystal's structure and ground state.", "A partly filled 5f shell has several states in r²SCAN, and a calculation can end in one that is up to 0.1 eV per atom above the lowest, with another gap and another ranking of the magnetic orders. In our tests, r²SCAN's volumes for metals with moments on uranium ran from 4% too small to 7% too large. An order of the 5f electrons can distort a crystal far more here than it really does: in our tests it strained a cubic one by 3.5%.", "DFT can miss strong correlation in the 5f bands of uranium, so the real states at the Fermi level may be quite different.", "r²SCAN+rVV10 can give a metal moments that are too large, or that the real one lacks, and can choose the wrong order."], "caution": "The crystal's structure or ground state is in some doubt; see the notes after the results.", "structure": {"cell": {"a": 4.339, "c": 11.396}, "sites": [["U", "3a", 0, 0, 0], ["Sb", "3b", 0, 0, 0.5]], "relaxed_in": "r²SCAN+rVV10", "starting_structure": "a measured one from the Crystallography Open Database"}, "values": {"unscreened_plasma_energy_of_free_electrons_eV": 2.23, "least_unscreened_plasma_energy_over_polarisations_eV": 2.0, "polarisation_of_plasmon_and_onset": "across c", "lowest_plasmon_eV": 10.98, "interband_onset_eV": null, "reflectance_percent": {"450 nm": 38, "550 nm": 36, "633 nm": 38, "650 nm": 38}, "permittivity_at_633_nm": {"ε1": 7.0, "ε2": 11}, "interband_ε2": {"0.5 eV": 23, "0.75 eV": 18, "1 eV": 14, "1.25 eV": 12, "1.5 eV": 11, "2 eV": 10, "3 eV": 12, "5 eV": 9.8}, "colour_CIELAB": {"L*": 67, "a*": 2, "b*": -1, "C*": 2}, "sunlight_absorbed_by_an_opaque_piece_percent": 60, "daylight_through_a_10_nm_film_percent": 39, "width_of_hyperbolic_range_eV": 0.0, "absorption_of_a_small_sphere_in_water_um2_per_um3": {"400 to 700 nm": 12, "700 to 1350 nm": 6.5}, "mean_interband_ε2_from_800_to_2500_nm": 15}, "ground_state": {"method": "r²SCAN+rVV10", "program": "dft", "energy_above_hull_meV_per_atom": 0, "magnetic_order": "ferromagnetic", "kind_of_order_is_decided_in_this_method": false}, "notes_on_the_results": {"notes": ["The free electrons' plasma energy is 2.23 eV (2.3 across c and 2.0 along c). The plasmon is given for light polarised across c, where the crystal conducts best. That polarisation's ε₁ first rises through zero at 0.57 eV, but with an ε₂ of 25 that is too damped to count as a plasmon. The lowest zero that is sharp, or has little loss, is the plasmon at 10.98 eV.", "Up to 8 eV, the mean ε₂ of the transitions between bands has a local peak of 11 at 5.3 eV. For light polarised across c, the ε₂ of the transitions between bands is already over 1 at 0.3 eV, the lowest energy that is looked at, so no onset is given. A clear window, in which it stays under 1 just above the plasmon, is looked for only where the plasmon lies under 5 eV.", "At 633 nm, depending on the polarisation, it reflects 38% across c and 36% along c, a contrast of 2 points.", "The absorption of a small sphere of it in water has no strong, clear peak between 0.5 and 5 eV, but rises to 42 μm² per μm³ by 5 eV. The sphere's plasmon needs ε₁ near −3.5 and a small ε₂.", "These are the figures of the magnetic order that is given, and can change much with that order. The plasma energy and colour can be far off if the moments are false. Correlation, which makes the electrons of a narrow f band heavier, is left out, so the real plasma energies are probably lower. r²SCAN+rVV10 misplaces the f levels of uranium, so the transitions from or to them are unreliable.", "The remaining notes are on the crystal's structure and ground state.", "Its volume ends 5% larger than in the measured structure from which it began, which is beyond the usual error.", "The crystal's relaxation began in space group Fm-3m with 2 atoms in the primitive cell, and didn't keep that symmetry.", "The ground state's moments on uranium are the spins alone, without the orbital moments that spin–orbit coupling brings. The real moments on uranium, and their order, may be quite different, and in many such metals they vanish.", "The magnetic order is undecided, since an order that lay near or below parallel spins in rougher runs has no final run on this structure.", "Spin–orbit coupling takes the ground state's density of states at the Fermi level from 0.29 to 0.56 per eV per atom. So large a change may come from a sharp peak, and is then unreliable."]}, "run_times": {"this_property": ["r²SCAN+rVV10 single point with independent-particle optics (2 atoms, 15×15×15 k-mesh, 30 empty bands, k·p interpolation between the k-points, spin-polarised): 36 min on 4 vCPUs (AMD EPYC)."]}}